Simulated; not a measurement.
{"series": "A metal's adatom takes a ligand from the terrace and desorbs (the metal and its face: Re on Re(0001); the atoms of that element that it already has: 3; its other ligands, which are O atoms: 0; the atoms of that element on the cell's terrace: 1)", "what_changes": "the element that it takes", "about": "These values are gathered from the members' own records, and the series may have further members that aren't given here. A pair of members is compared in the methods that have both. The methods disagree on it if two put it in opposite orders, each by more than any stated margin, and it's otherwise too close to tell if one is within that margin. Signs are counted likewise. A percentage is null where the mean size is within the margin. Agreement between methods doesn't show that they're right.", "quantities": [{"quantity": "the barrier to the ligand's uptake, from the lowest earlier minimum, in eV", "methods_and_checks": ["Plane-wave PAW DFT on slabs in the DFT code, with no zero-point terms. A learned potential proposed the structures, r²SCAN+rVV10 converged them, and any other method is a single point on those. This sort of step hasn't been checked against measurements. In a related check of 14 measured bonds of H, O, Cl and I atoms to metals, r²SCAN+rVV10 overbound by a mean 12% (28% in the four with a halogen), where RPBE erred by 5%. RPBE has no dispersion term, so can put a state that dispersion binds, as it does a large adsorbed molecule, far too high. The methods' agreement is therefore also counted without it. Each member's path starts from just one arrangement. So a difference of several tenths of an eV, or as much as a barrier itself, may only reflect the side from which the ligand comes, or a missed path."], "members": [{"member": "F", "note": "Its own record lists a doubt. It counts from a form of the surface 0.14 eV below the prepared one. The barrier counts from before a move of 2.8 Å to the path's start, whose own saddle wasn't located. ", "r²SCAN+rVV10": 1.04, "rev-vdW-DF2": 0.89, "RPBE": 0.85}, {"member": "Cl", "note": "Its own record lists a doubt. It counts from a form of the surface 0.11 eV below the prepared one. The barrier counts from before a move of 3.0 Å to the path's start, whose own saddle wasn't located. ", "r²SCAN+rVV10": 0.92, "rev-vdW-DF2": 0.71, "RPBE": 0.74}, {"member": "Br", "note": "No path was found."}], "agreement": {"margin": 0.03, "all methods but RPBE": {"on_each_member's_sign": {"agree": 2, "disagree": 0}, "on_each_pair's_order": {"agree": 1, "disagree": 0}}, "all methods": {"on_each_member's_sign": {"agree": 2, "disagree": 0}, "on_each_pair's_order": {"agree": 1, "disagree": 0}}, "rev-vdW-DF2 against r²SCAN+rVV10": {"on_each_member's_sign": {"agree": 2, "disagree": 0}, "on_each_pair's_order": {"agree": 1, "disagree": 0}, "mean_difference": -0.18, "mean_absolute_difference_as_percent_of_the_mean_size": 18.4, "mean_absolute_difference_in_changes_between_members_as_percent_of_their_mean_size": 50.0}, "RPBE against r²SCAN+rVV10": {"on_each_member's_sign": {"agree": 2, "disagree": 0}, "on_each_pair's_order": {"agree": 1, "disagree": 0}, "mean_difference": -0.185, "mean_absolute_difference_as_percent_of_the_mean_size": 18.9, "mean_absolute_difference_in_changes_between_members_as_percent_of_their_mean_size": 8.3}}}, {"quantity": "the reaction energy of the ligand's uptake, to the lowest adsorbed product found, in eV", "methods_and_checks": ["Plane-wave PAW DFT on slabs in the DFT code, with no zero-point terms. A learned potential proposed the structures, r²SCAN+rVV10 converged them, and any other method is a single point on those. This sort of step hasn't been checked against measurements. In a related check of 14 measured bonds of H, O, Cl and I atoms to metals, r²SCAN+rVV10 overbound by a mean 12% (28% in the four with a halogen), where RPBE erred by 5%. RPBE has no dispersion term, so can put a state that dispersion binds, as it does a large adsorbed molecule, far too high. The methods' agreement is therefore also counted without it."], "members": [{"member": "F", "note": "Its own record lists a doubt. It counts from a form of the surface 0.14 eV below the prepared one.", "r²SCAN+rVV10": 0.58, "rev-vdW-DF2": 0.51, "RPBE": 0.3}, {"member": "Cl", "note": "Its own record lists a doubt. It counts from a form of the surface 0.11 eV below the prepared one.", "r²SCAN+rVV10": 0.7, "rev-vdW-DF2": 0.55, "RPBE": 0.66}, {"member": "Br", "note": "No minimum of the adsorbed product was found."}], "agreement": {"margin": 0.03, "all methods but RPBE": {"on_each_member's_sign": {"agree": 2, "disagree": 0}, "on_each_pair's_order": {"agree": 1, "disagree": 0}}, "all methods": {"on_each_member's_sign": {"agree": 2, "disagree": 0}, "on_each_pair's_order": {"agree": 1, "disagree": 0}}, "rev-vdW-DF2 against r²SCAN+rVV10": {"on_each_member's_sign": {"agree": 2, "disagree": 0}, "on_each_pair's_order": {"agree": 1, "disagree": 0}, "mean_difference": -0.11, "mean_absolute_difference_as_percent_of_the_mean_size": 17.2, "mean_absolute_difference_in_changes_between_members_as_percent_of_their_mean_size": 66.7}, "RPBE against r²SCAN+rVV10": {"on_each_member's_sign": {"agree": 2, "disagree": 0}, "on_each_pair's_order": {"agree": 1, "disagree": 0}, "mean_difference": -0.16, "mean_absolute_difference_as_percent_of_the_mean_size": 25.0, "mean_absolute_difference_in_changes_between_members_as_percent_of_their_mean_size": 200.0}}}, {"quantity": "the desorption energy of the lowest adsorbed product found, in eV", "methods_and_checks": ["Plane-wave PAW DFT on slabs in the DFT code, with no zero-point terms. A learned potential proposed the structures, r²SCAN+rVV10 converged them, and any other method is a single point on those. This sort of step hasn't been checked against measurements. In a related check of 14 measured bonds of H, O, Cl and I atoms to metals, r²SCAN+rVV10 overbound by a mean 12% (28% in the four with a halogen), where RPBE erred by 5%. RPBE has no dispersion term, so can put a state that dispersion binds, as it does a large adsorbed molecule, far too high. The methods' agreement is therefore also counted without it."], "members": [{"member": "F", "note": "Its own record lists a doubt.", "r²SCAN+rVV10": 4.14, "rev-vdW-DF2": 3.86, "RPBE": 2.55}, {"member": "Cl", "note": "Its own record lists a doubt.", "r²SCAN+rVV10": 5.46, "rev-vdW-DF2": 5.18, "RPBE": 3.01}, {"member": "Br", "note": "No minimum of the adsorbed product was found."}], "agreement": {"margin": 0.03, "all methods but RPBE": {"on_each_member's_sign": {"agree": 2, "disagree": 0}, "on_each_pair's_order": {"agree": 1, "disagree": 0}}, "all methods": {"on_each_member's_sign": {"agree": 2, "disagree": 0}, "on_each_pair's_order": {"agree": 1, "disagree": 0}}, "rev-vdW-DF2 against r²SCAN+rVV10": {"on_each_member's_sign": {"agree": 2, "disagree": 0}, "on_each_pair's_order": {"agree": 1, "disagree": 0}, "mean_difference": -0.28, "mean_absolute_difference_as_percent_of_the_mean_size": 5.8, "mean_absolute_difference_in_changes_between_members_as_percent_of_their_mean_size": 0.0}, "RPBE against r²SCAN+rVV10": {"on_each_member's_sign": {"agree": 2, "disagree": 0}, "on_each_pair's_order": {"agree": 1, "disagree": 0}, "mean_difference": -2.02, "mean_absolute_difference_as_percent_of_the_mean_size": 42.1, "mean_absolute_difference_in_changes_between_members_as_percent_of_their_mean_size": 65.2}}}, {"quantity": "the reaction energy, to the product in the gas, in eV", "methods_and_checks": ["Plane-wave PAW DFT on slabs in the DFT code, with no zero-point terms. A learned potential proposed the structures, r²SCAN+rVV10 converged them, and any other method is a single point on those. This sort of step hasn't been checked against measurements. In a related check of 14 measured bonds of H, O, Cl and I atoms to metals, r²SCAN+rVV10 overbound by a mean 12% (28% in the four with a halogen), where RPBE erred by 5%. RPBE has no dispersion term, so can put a state that dispersion binds, as it does a large adsorbed molecule, far too high. The methods' agreement is therefore also counted without it."], "members": [{"member": "F", "note": "Its own record lists a doubt. It counts from a form of the surface 0.14 eV below the prepared one.", "r²SCAN+rVV10": 4.72, "rev-vdW-DF2": 4.37, "RPBE": 2.86}, {"member": "Cl", "note": "Its own record lists a doubt. It counts from a form of the surface 0.11 eV below the prepared one.", "r²SCAN+rVV10": 6.16, "rev-vdW-DF2": 5.74, "RPBE": 3.67}, {"member": "Br", "note": "Its value was withheld."}], "agreement": {"margin": 0.03, "all methods but RPBE": {"on_each_member's_sign": {"agree": 2, "disagree": 0}, "on_each_pair's_order": {"agree": 1, "disagree": 0}}, "all methods": {"on_each_member's_sign": {"agree": 2, "disagree": 0}, "on_each_pair's_order": {"agree": 1, "disagree": 0}}, "rev-vdW-DF2 against r²SCAN+rVV10": {"on_each_member's_sign": {"agree": 2, "disagree": 0}, "on_each_pair's_order": {"agree": 1, "disagree": 0}, "mean_difference": -0.385, "mean_absolute_difference_as_percent_of_the_mean_size": 7.1, "mean_absolute_difference_in_changes_between_members_as_percent_of_their_mean_size": 4.9}, "RPBE against r²SCAN+rVV10": {"on_each_member's_sign": {"agree": 2, "disagree": 0}, "on_each_pair's_order": {"agree": 1, "disagree": 0}, "mean_difference": -2.17, "mean_absolute_difference_as_percent_of_the_mean_size": 40.0, "mean_absolute_difference_in_changes_between_members_as_percent_of_their_mean_size": 43.8}}}]}